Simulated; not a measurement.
{"formula": "Tl4PbU3O12", "space_group": "Im-3m", "property": "refractive index and optical absorption", "method": {"name": "r²SCAN by independent particles, moved to HSE06's gap, without excitons, local fields, phonons or spin–orbit coupling", "program": "dft", "known_error": "In our tests on 54 crystals with direct gaps over 1.2 eV, it missed the refractive index measured below the gap by 3% on average, while Abbe numbers were about a quarter too high, and absorption near the edge was often only half the measured."}, "notes": ["The onsets share the error of HSE06's gap. In our three tests on gaps that end in an empty f level, HSE06 without spin–orbit coupling lay 0 to 1.1 eV above the measured optical gap.", "The remaining notes are on the crystal's structure and ground state.", "Where empty 5f levels set the gap, that in r²SCAN can be far narrower than a hybrid functional's, and we haven't tested it against measurement.", "With spin–orbit coupling a gap in r²SCAN is usually too narrow, so it needn't be nearer the real one than the gap without."], "caution": "Some of these results are doubtful; see the notes after them.", "structure": {"cell": {"a": 8.78}, "sites": [["Tl", "8c", 0.25, 0.25, 0.25], ["Pb", "2a", 0, 0, 0], ["U", "6b", 0, 0.5, 0.5], ["O", "12d", 0.25, 0, 0.5], ["O", "12e", 0.2807, 0, 0]], "relaxed_in": "r²SCAN", "starting_structure": "a calculated one from the Alexandria database"}, "values": {"refractive_index_at_long_wavelengths": 2.29, "electronic_permittivity": 5.26, "refractive_index_at_589_nm": 2.38, "abbe_number": 19, "onset_of_direct_absorption_at_1_per_μm_eV": 3.79, "onset_above_band_gap_eV": 0.58, "onset_of_direct_absorption_at_10_per_μm_eV": 4.15, "direct_absorption_at_589_nm_per_μm": 0, "efficiency_of_an_ideal_solar_cell_0.5_μm_thick_by_direct_absorption_percent": 0.8}, "ground_state": {"method": "r²SCAN", "program": "dft", "energy_above_hull_meV_per_atom": 3, "magnetic_order": "none"}, "notes_on_the_results": {"notes": ["Every transition is moved up by 1.49 eV, which makes the least direct gap 3.34 eV, as in HSE06. The band gap in HSE06 is 3.21 eV, and without phonons nothing is absorbed between the two. The calculated cell is nearly 4 copies of a smaller one, whose bands it folds together, so the least direct gap here may be an indirect gap of that smaller cell.", "The transition across r²SCAN's least direct gap, at P in this cell's folded zone, is weak: its Kane energy 2|p|²/m is 0.01 eV, as a mean over polarisations. That is summed over the 3 transitions within about 0.03 eV of the lowest. The first transition at that point whose mean Kane energy is 1 eV or more lies 2.94 eV higher.", "Direct absorption that is under 1 per μm, but can still matter in a thick piece, begins at the least direct gap of 3.34 eV.", "Up to 10 eV, the mean ε₂, smoothed by 0.1 eV, has peaks of 4.5 at 4.6 eV, 5.3 at 5.6 eV, 7.6 at 7.1 eV and 9.4 at 8.2 eV.", "With an empty 5f shell, the real absorption can begin far under HSE06's gap. UO₃'s begins about 1 eV under it (Wei et al., Chem. Sci. 16, 6744, 2025), and uranyl salts absorb from 2.5 eV (Skrodzki et al., Sci. Rep. 8, 11629, 2018), though our HSE06 gives UO₂F₂ a gap of 5.0 eV. If p, d or f levels of Tl, Pb and uranium form a band edge, spin–orbit coupling mixes them, which can brighten a weak or forbidden transition, though not one that parity forbids. r²SCAN misplaces the f levels of uranium, so the transitions from or to them are unreliable.", "Spin–orbit coupling, which is left out, narrows the band gap by 0.33 eV, and may move the onsets by as much. A solar cell's efficiency could be far from this one."]}, "run_times": {"this_property": ["HSE06 single point with band energies (20 atoms, 3×3×3 k-mesh, bands at 3 k-points): 86 s on 16 vCPUs (Intel Xeon).", "r²SCAN single point with independent-particle optics (20 atoms, 4×4×4 k-mesh, 195 bands, k·p interpolation between the k-points): 2.2 min on 4 vCPUs (Intel Xeon).", "r²SCAN single point with independent-particle optics (20 atoms, 4×4×4 k-mesh, 1 k-point for the optics, 67 empty bands): 38 s on 4 vCPUs (Intel Xeon).", "Together these used 34 vCPU-minutes."]}}